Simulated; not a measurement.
{"formula": "CuSi2P3", "space_group": "Cc", "property": "phonon spectrum", "method": {"name": "harmonic phonons by finite displacements in r²SCAN", "program": "The DFT code for the forces and phonopy 4.13 for the interpolation, with our own scripts for the force constants and sums", "known_error": "In our tests of r²SCAN on insulators without moments, the highest optical frequency at Γ, without any longitudinal shift, was typically 1.3% from the measured one (91 crystals) and the entropy at 298 K 1.2% (62), with nine in ten within about 6 and 4%, but one soft polar mode was 30% too low."}, "notes": ["The force constants are from frozen waves at 6 distinct wavevectors, on a superlattice that is at least 12 Å across.", "The LO–TO splitting is from Born charges and ε∞ found by perturbation theory with r²SCAN.", "The optical frequencies at Γ are without the shift of the longitudinal modes.", "The sums over the modes are given whether or not the crystal survives to each temperature, and leave out anharmonicity and thermal expansion.", "An instability between the calculated wavevectors could be missed, as could a weak one to a uniform strain.", "The Debye temperature is that of a Debye spectrum with the same mean frequency, and can lie far from the usual one, which rests on the sound waves.", "The dispersion's lines are in the reciprocal axes of the conventional cell, and run from Γ up to the wave that doubles the primitive cell. A point with * is interpolated, which is least sure for the lowest branches, and can make a real mode imaginary. At ζ = 0 the longitudinal modes have their shift for that direction.", "Wavevectors q are in the reciprocal axes of the conventional cell."], "structure": {"cell": {"a": 6.383, "b": 11.104, "c": 6.389, "beta": 109.06}, "sites": [["Cu", "4a", 0, 0.0859, 0], ["Si", "4a", 0.0054, 0.249, 0.4969], ["Si", "4a", 0.4834, 0.0824, 0.4958], ["P", "4a", 0.1176, 0.0832, 0.3728], ["P", "4a", 0.1245, 0.2527, 0.8769], ["P", "4a", 0.1267, 0.4183, 0.3739]], "relaxed_in": "r²SCAN", "starting_structure": "a calculated one from the Alexandria database"}, "values": {"has_imaginary_modes": false, "highest_frequency_cm-1": 535, "optical_frequencies_at_gamma_cm-1": [95, 100, 118, 133, 155, 158, 174, 185, 205, 219, 262, 262, 283, 284, 307, 332, 333, 344, 361, 369, 383, 417, 431, 436, 443, 449, 461, 471, 478, 491, 499, 514, 519], "highest_longitudinal_frequency_at_gamma_cm-1": 535, "frequencies_at_zone_boundary_cm-1": {"q = (0, 0, 1/2)": [81, 81, 85, 85, 122, 122, 166, 166, 179, 179, 195, 195, 224, 224, 271, 271, 291, 291, 332, 332, 338, 338, 371, 371, 429, 429, 444, 444, 464, 464, 473, 473, 492, 492, 522, 522], "q = (1, 0, 0)": [87, 93, 103, 104, 122, 123, 137, 140, 158, 175, 188, 205, 211, 216, 258, 261, 293, 302, 327, 334, 345, 356, 386, 387, 413, 433, 444, 447, 453, 466, 470, 488, 500, 507, 513, 522], "q = (1/2, 1/2, 0)": [92, 106, 114, 117, 126, 130, 148, 152, 177, 182, 194, 201, 218, 228, 249, 273, 283, 288, 328, 337, 338, 346, 361, 365, 423, 436, 449, 452, 453, 461, 467, 470, 497, 506, 515, 527], "q = (1/2, 1/2, 1/2)": [94, 98, 102, 115, 123, 127, 134, 156, 163, 166, 175, 186, 222, 237, 240, 260, 290, 300, 329, 334, 344, 349, 382, 387, 422, 443, 447, 450, 457, 461, 466, 489, 501, 512, 514, 518], "q = (1, 0, 1/2)": [106, 106, 121, 121, 134, 134, 154, 154, 171, 171, 194, 194, 228, 228, 261, 261, 275, 275, 333, 333, 342, 342, 364, 364, 442, 442, 449, 449, 459, 459, 468, 468, 501, 501, 519, 519]}, "dispersion_cm-1": {"(ζ, 0, 0)": {"ζ = 0": [0, 0, 0, 95, 100, 118, 133, 156, 158, 174, 185, 205, 219, 262, 262, 283, 284, 307, 332, 333, 344, 361, 369, 383, 417, 431, 437, 446, 449, 461, 471, 480, 491, 499, 514, 534], "ζ = 1/2*": [77, 93, 116, 120, 124, 132, 144, 152, 171, 190, 202, 202, 220, 232, 246, 272, 281, 293, 329, 334, 339, 345, 360, 365, 425, 432, 450, 451, 455, 458, 466, 473, 500, 504, 514, 527], "ζ = 1": [87, 93, 103, 104, 122, 123, 137, 140, 158, 175, 188, 205, 211, 216, 258, 261, 293, 302, 327, 334, 345, 356, 386, 387, 413, 433, 444, 447, 453, 466, 470, 488, 500, 507, 513, 522]}, "(0, ζ, 0)": {"ζ = 0": [0, 0, 0, 95, 100, 118, 133, 155, 158, 175, 185, 205, 219, 262, 262, 283, 284, 307, 332, 333, 344, 361, 369, 383, 417, 431, 436, 443, 449, 461, 471, 478, 499, 502, 519, 522], "ζ = 1/2*": [52, 73, 99, 108, 115, 122, 137, 145, 149, 168, 181, 190, 215, 245, 264, 268, 291, 304, 330, 333, 345, 366, 379, 379, 415, 433, 440, 447, 452, 464, 468, 484, 497, 508, 516, 520], "ζ = 1": [87, 93, 103, 104, 122, 123, 137, 140, 158, 175, 188, 205, 211, 216, 258, 261, 293, 302, 327, 334, 345, 356, 386, 387, 413, 433, 444, 447, 453, 466, 470, 488, 500, 507, 513, 522]}, "(0, 0, ζ)": {"ζ = 0": [0, 0, 0, 95, 100, 118, 134, 155, 158, 174, 186, 205, 219, 262, 262, 283, 284, 307, 332, 333, 345, 361, 369, 383, 417, 431, 436, 444, 449, 468, 471, 479, 491, 509, 514, 519], "ζ = 1/4*": [49, 50, 91, 97, 102, 124, 145, 155, 165, 182, 189, 194, 208, 258, 264, 285, 288, 299, 330, 332, 342, 352, 369, 371, 421, 436, 444, 447, 448, 466, 472, 477, 491, 501, 517, 523], "ζ = 1/2": [81, 81, 85, 85, 122, 122, 166, 166, 179, 179, 195, 195, 224, 224, 271, 271, 291, 291, 332, 332, 338, 338, 371, 371, 429, 429, 444, 444, 464, 464, 473, 473, 492, 492, 522, 522]}}, "density_of_states": {"bin_width_cm-1": 40, "percent_of_modes": [0, 1, 10, 11, 10, 5, 7, 6, 11, 6, 5, 16, 10, 2]}, "mean_frequency_cm-1": 305, "mean_frequency_by_element_cm-1": {"Cu": 160, "Si": 349, "P": 324}, "debye_temperature_of_the_mean_frequency_K": 585, "widest_gap_cm-1": 26, "branch_groups": [{"branches": 18, "range_cm-1": [0, 307], "kinetic_energy_percent": {"P": 40, "Cu": 31, "Si": 29}}, {"branches": 6, "range_cm-1": [325, 387], "kinetic_energy_percent": {"P": 89}}, {"branches": 12, "range_cm-1": [413, 535], "kinetic_energy_percent": {"Si": 55, "P": 45}}], "zero_point_energy_meV_per_atom": 56.7, "vibrational_free_energy_meV_per_atom": {"50 K": 57, "100 K": 55, "200 K": 45, "298 K": 27, "600 K": -66, "1000 K": -246}, "vibrational_entropy_J_per_K_mol_atoms": {"50 K": 1.2, "100 K": 5.0, "200 K": 13.8, "298 K": 21.2, "600 K": 36.8, "1000 K": 49.2}, "isochoric_heat_capacity_J_per_K_mol_atoms": {"50 K": 3.0, "100 K": 8.6, "200 K": 16.7, "298 K": 20.4, "600 K": 23.7, "1000 K": 24.5}, "isochoric_specific_heat_at_298_K_J_per_g_K": 0.576, "mean_on_site_force_constant_N_per_m": {"Cu": 119, "Si": 236, "P": 220}, "rms_displacement_along_one_axis_at_298_K_Å": {"Cu": 0.088, "Si": 0.076, "P": 0.075}, "rms_displacement_along_one_axis_at_0_K_Å": {"Cu": 0.045, "Si": 0.047, "P": 0.046}, "rms_displacement_by_axis_at_298_K_Å": {"Cu": {"a": 0.087, "b": 0.089, "c": 0.089}, "Si": {"a": 0.075, "b": 0.075, "c": 0.076}, "P": {"a": 0.075, "b": 0.075, "c": 0.076}}}, "ground_state": {"method": "r²SCAN", "program": "dft", "energy_above_hull_meV_per_atom": 0, "magnetic_order": "none"}, "notes_on_the_results": {"notes": ["The zone's boundary is listed only where a wave doubles the cell. The softest mode there has 45% of its kinetic energy on Cu, 36% on P and 19% on Si. Cu moves furthest.", "The remaining notes are on the crystal's structure and ground state.", "At its size, the gap in r²SCAN is typically 20 to 40% too narrow, by our tests, and can be under half the real one."]}, "run_times": {"this_property": ["r²SCAN single point, 163 runs: from 16 s (12 atoms, 256 k-points) to 1.8 min (24 atoms, 128 k-points) on 16 vCPUs, summing to 2.5 h.", "r²SCAN DFPT permittivity and Born charges with their ground state (12 atoms, 192 k-points, 192-point k-mesh for the field's response in a reduced basis): 5.6 min on 16 vCPUs (AMD EPYC).", "phonopy, phonon spectrum and thermal properties from given force constants (12 atoms): 14 s on 4 vCPUs (Intel Xeon).", "phonopy, phonon density of states from given force constants (12 atoms): 6 s on 4 vCPUs (Intel Xeon).", "phonopy, phonon dispersion from given force constants (12 atoms): 1 s on 4 vCPUs (Intel Xeon).", "Together these used 42 vCPU-hours."]}}